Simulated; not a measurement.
{"formula": "FeCo6Zn", "space_group": "P-6m2", "property": "magnetocrystalline anisotropy and orbital moments", "method": {"name": "r²SCAN with spin–orbit coupling, in the projected form, by second variation, summed by tetrahedra, without the spins' canting", "program": "dft", "known_error": "On 20 ferromagnetic metals in our tests, given their measured structures and orders, it had the measured easy direction for 16 and the anisotropy constant within a factor of two for 10, but another order can reverse its sign. r²SCAN has no unique form for spins that can tilt. On 60 random magnets with small cells, in the DFT code but with smearing, older PAW data and coarser k-meshes, the spin–orbit part in its multicollinear form, which we trust less, differed from the projected form's by a median of 21%, and had the other sign for 6."}, "notes": ["Spin–orbit coupling is added to the collinear state by second variation. In r²SCAN the spin moments within atomic spheres are Fe 2.93, Co1 1.89, Co2 1.86, Zn −0.06 μB. The magnetic atoms are taken to be those of Fe, Co1 and Co2.", "The anisotropy field is 2K/M, the magnetic hardness is √(K/μ₀M²), and the bound on the energy product is for a coercivity as large as that field.", "The anisotropy is for 0 K, and includes the dipolar energy. We haven't tested the orbital moments against measurements.", "An element's sites are numbered as they come in the structure.", "The remaining notes are on the crystal's structure and ground state.", "r²SCAN puts the magnetic metals Cr, Fe and Co too low in energy beside many of their compounds, so one that has been made can seem unstable, most of all where that element is among its competing phases.", "r²SCAN can give a metal moments that are too large, or that the real one lacks, and can choose the wrong order."], "structure": {"cell": {"a": 5.005, "c": 4.103}, "sites": [["Fe", "1a", 0, 0, 0], ["Co", "3j", 0.5025, 0.4975, 0], ["Co", "3k", 0.8319, 0.1681, 0.5], ["Zn", "1d", "1/3", "2/3", 0.5]], "relaxed_in": "r²SCAN", "starting_structure": "a calculated one from the Alexandria database"}, "values": {"anisotropy_constant_MJ_per_m3": 2.41, "anisotropy_energy_meV_per_magnetic_atom": 0.19, "easy_axis": "c", "direction_is_clear_of_the_k_point_error": true, "anisotropy_field_T": 3.5, "magnetic_hardness_parameter": 1.01, "bound_on_the_energy_product_kJ_per_m3": 594, "spin_magnetisation_T": 1.73, "orbital_moments_μB": {"spins along c": {"Fe": 0.067, "Co1": 0.096, "Co2": 0.102, "Zn": -0.002}, "spins along a": {"Fe": 0.067, "Co1": 0.087, "Co2": 0.089, "Zn": -0.002}}}, "ground_state": {"method": "r²SCAN", "program": "dft", "energy_above_hull_meV_per_atom": 138, "magnetic_order": "ferromagnetic"}, "notes_on_the_results": {"notes": ["The easy axis is c. Spins at right angles to it, along a, cost 0.191 meV per magnetic atom more, so K = 2.41 MJ/m³, to within about 0.33 from the k-points and how they are summed.", "In meV per magnetic atom, the energy along a less that along c is made of +0.138 from spin–orbit coupling in second variation with smearing, +0.053 from removing the smearing and +0.000 from the dipolar fields between the atoms (without a sample's shape). Half the change in each element's spin–orbit energy is Fe +0.001, Co +0.127, Zn +0.007. That splits what two elements cause together equally between them, and would add up to the first part if second order were exact.", "Orbital moments are means over a site's atoms, projected on orthogonalised (Löwdin) atomic orbitals, in second variation, and positive where parallel to the atom's spin.", "The dipolar part is summed over the spin density of the run without spin–orbit coupling. It leaves out each atom's field on itself, taking an atom to be all the points that lie nearest to it.", "In its projected form, r²SCAN sees the spin density only along the direction that is being tested, so a tilt of the spins away from that direction has no exchange field. Symmetry lets the spins cant when they lie along some of these directions. The projected form leaves out the energy of that canting, which can exceed the whole anisotropy, and reverse its sign.", "The finest k-mesh has 15,552 points. The directions' energies are summed on it by tetrahedra, which have no smearing but converge more slowly with the k-mesh. The density, the spin and orbital moments and the elements' shares have a Gaussian smearing of 0.1 eV. The PAW data and the cutoff, of 561 eV, are the defaults of the DFT code."]}, "run_times": {"this_property": ["r²SCAN single point (8 atoms, 576 k-points, spin-polarised): 25 s on 4 vCPUs (Intel Xeon).", "NumPy and SciPy, dipolar sum over the spin density: 4 s on 4 vCPUs (Intel Xeon).", "r²SCAN single point with force-theorem magnetic anisotropy, continued from the converged state, 2 runs (8 atoms, 576 k-points, spin-polarised): 3.8 min (4,608-point k-mesh for the non-self-consistent bands) and 8.8 min (15,552-point k-mesh for the non-self-consistent bands) on 4 vCPUs (Intel Xeon).", "Together these used 53 vCPU-minutes."]}}